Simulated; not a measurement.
{"property": "core-level binding energies and their shifts (XPS)", "molecule": "Ga(tBu)3", "molecule_name": "tris(tert-butyl)gallium", "structure_from": "One conformer of a single free molecule, which r²SCAN+rVV10 in our DFT code relaxed from the learned potential OrbMol's. Some such vapours are largely dimers, and some of these compounds may never have been made.", "series": ["Core levels of compounds of Ga, as free molecules, changing the ligands"], "definition": "A binding energy is the energy that takes one electron out of that atom's core shell, with the other electrons relaxed and the nuclei held, as in the main line of an X-ray photoelectron spectrum (XPS). It counts from the vacuum level. A shift is this line less the other, so that a positive one is a higher binding energy. Its initial-state part is the change in the depth of the shell's Kohn–Sham level without a hole, and its final-state part is the rest, which is negative where the hole is better screened. Satellites, multiplets and vibrations are left out.", "method": "Plane-wave PAW DFT in VASP 6.6.1, in r²SCAN, HSE06, RPBE and PBEsol, all on that one structure, with a cutoff of 450 eV, real-space projectors, Gaussian smearing of 0.05 eV and a cube 18 Å wide, with the Coulomb kernel cut off. The PAW files are Ga_d, C and H. Each energy is the difference of two self-consistent total energies, with and without the hole (ΔSCF). The hole is spherical and has no spin, and the rest of the core is frozen. The runs have no spin. The electron leaves the molecule. With a hole the bands' fillings are held, with few or no empty bands, so VASP's warnings of too few bands and of their order are expected. The energy is minimised until a step gains under 3 meV, or for at most 40 steps (twice, if those still gain over 30), in PBEsol from the ground state's orbitals, and then in each other functional from the last one's. That aims at the state which grows out of the ground state, though where the hole pulls an empty level down, electrons can drift into it. Charges are Bader's, from critic2, and count the hole's own. They're only a rough guide to a shift, since a hole makes its atom's basin swell, and the border between two atoms of one element moves easily.", "scale": "The calculation gives only differences, so each functional is made to match one measured line of each element, which no shift depends on: Ga 2p3/2 at 1116.4 eV from the Fermi level in gallium (as given by the X-Ray Data Booklet), with HSE06 made to match r²SCAN on GaMe3 gas instead; C 1s at 290.84 eV in CH4 gas (as given by Wang and Chong, 2025). ", "known_errors": "Our lab check was on free molecules. r²SCAN missed 90 measured shifts between two gases or two atoms of one by 0.14 eV on average, or 7% of their mean size (HSE06 by 0.16 eV, RPBE by 0.21 eV and PBEsol by 0.17 eV), and by 0.8 at most, and had the right sign in 86 of the 86 of 0.2 eV or more. That met our own marks. It didn't cover all of this molecule's elements. The scale of Ga is set in a metallic crystal, and carries over to other materials less well. On such scales r²SCAN's binding energies of gases were off from measurements by -0.1 to +0.1 eV for Sn, -1.2 to -0.3 eV for Ti, -1.1 to -0.3 eV for Cr, +0.3 to +0.4 eV for Fe and +0.2 to +0.9 eV for Co (at most 0.3%), and no other element was tested. A distance between such a line and another element's has that error too, and shifts between like compounds should be surer. On the molecules by which we chose the PAW files, r²SCAN's shifts differed on average from those of all-electron PySCF, whose whole core relaxes, by 0.04 eV for Ga (2%; 4 molecules; 0.29 eV in the final-state part alone) and 0.05 eV for C (1%; 10 molecules; 0.03 eV in the final-state part alone). A line also depends on its structure: bonds 0.02 Å shorter moved one molecule's Hf 4f by 0.22 eV.", "lines": [{"line": "Ga 2p3/2", "atom": "Ga1", "which_is": "Ga bonded to 3 C", "atoms_like_it_with_itself": 1, "bond_lengths_ang": {"C": [2.02, 2.02, 2.02]}, "binding_energy_eV": {"r²SCAN": 1122.48, "HSE06": 1122.49, "RPBE": 1122.36, "PBEsol": 1122.38}, "shifts": [{"from": "free GaMe3's Ga bonded to 3 C", "eV": {"r²SCAN": -0.68, "HSE06": -0.67, "RPBE": -0.65, "PBEsol": -0.7}, "initial-state_part_in_r²SCAN_eV": -0.02, "final-state_part_in_r²SCAN_eV": -0.66}], "in_r²SCAN": {"bader_charge_without_and_with_the_hole_e": [1.16, 1.36]}}, {"line": "C 1s", "atom": "C2", "which_is": "C bonded to 3 H and C", "atoms_like_it_with_itself": 9, "bond_lengths_ang": {"H": [1.09, 1.09, 1.1], "C": [1.53]}, "binding_energy_eV": {"r²SCAN": 289.98, "HSE06": 290.01, "RPBE": 289.94, "PBEsol": 290.02}, "shifts": [{"from": "free CH4's C bonded to 4 H", "eV": {"r²SCAN": -0.86, "HSE06": -0.83, "RPBE": -0.9, "PBEsol": -0.82}, "initial-state_part_in_r²SCAN_eV": 0.16, "final-state_part_in_r²SCAN_eV": -1.02}], "in_r²SCAN": {"bader_charge_without_and_with_the_hole_e": [0.03, -1.08], "range_of_the_like_atoms'_initial-state_shifts_from_this_one_eV": [0.0, 0.18]}}, {"line": "C 1s", "atom": "C3", "which_is": "C bonded to 3 C and Ga", "atoms_like_it_with_itself": 3, "bond_lengths_ang": {"C": [1.53, 1.53, 1.53], "Ga": [2.02]}, "binding_energy_eV": {"r²SCAN": 289.5, "HSE06": 289.57, "RPBE": 289.47, "PBEsol": 289.7}, "shifts": [{"from": "free CH4's C bonded to 4 H", "eV": {"r²SCAN": -1.34, "HSE06": -1.27, "RPBE": -1.37, "PBEsol": -1.14}, "initial-state_part_in_r²SCAN_eV": 0.56, "final-state_part_in_r²SCAN_eV": -1.9}], "in_r²SCAN": {"bader_charge_without_and_with_the_hole_e": [-0.22, -1.09]}}], "agreement_of_the_functionals": {"shifts_whose_sign_they_agree_on": 3, "shifts_whose_sign_they_disagree_on": 0, "their_mean_span": "0.12 eV, or 12% of the shifts' mean size"}, "structure": {"about": "In Å. The atoms with lines are numbered.", "atoms": ["Ga1 0.00 0.00 0.00", "C2 -1.00 0.62 2.74", "C3 -0.19 0.29 -1.99", "C -0.81 2.48 1.10", "C -1.20 1.00 1.28", "C -2.68 0.82 0.93", "H -0.96 2.83 0.07", "H -1.44 3.11 1.74", "H 0.23 2.67 1.37", "H -2.99 -0.22 1.02", "H -3.30 1.41 1.61", "H -2.91 1.15 -0.09", "H -1.63 1.27 3.38", "H 0.03 0.75 3.07", "H -1.30 -0.41 2.94", "C -0.07 -1.02 -2.77", "C 0.97 1.22 -2.36", "C -1.50 0.97 -2.39", "H -0.87 -1.72 -2.52", "H -0.14 -0.81 -3.84", "H 0.88 -1.52 -2.59", "H 0.91 2.19 -1.85", "H 1.95 0.78 -2.13", "H 0.96 1.42 -3.44", "H -1.50 1.16 -3.47", "H -2.37 0.34 -2.18", "H -1.65 1.93 -1.89", "C 2.53 0.13 1.26", "C 1.62 -0.97 0.71", "C 2.39 -1.76 -0.35", "C 1.25 -1.93 1.84", "H 2.05 0.71 2.05", "H 2.85 0.83 0.48", "H 3.44 -0.31 1.69", "H 1.80 -2.58 -0.75", "H 3.29 -2.19 0.10", "H 2.71 -1.13 -1.19", "H 2.15 -2.42 2.23", "H 0.58 -2.73 1.50", "H 0.76 -1.43 2.68"]}, "run_times": ["the ground state of a molecule in VASP, in PBEsol and then RPBE and then r²SCAN and then HSE06 (40 atoms): 329 s on 16 vCPUs (AMD EPYC).", "a core hole of a molecule in VASP, in PBEsol and then RPBE and then r²SCAN and then HSE06, 3 runs (40 atoms): 298 to 340 s each on 16 vCPUs (AMD EPYC)."]}